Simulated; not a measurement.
{"formula": "C15H15N5O2", "space_group": "P-1", "property": "spin–orbit splittings at the band edges", "method": {"name": "r²SCAN with spin–orbit coupling", "program": "dft", "known_error": "In our tests on 11 semiconductors with no atom heavier than tellurium, r²SCAN's split-off energies were typically 5% under the measured ones (in Carrier and Wei, arXiv:cond-mat/0403409), while its gaps are usually too narrow, and its spin splittings have had only one test against measurement (Sakano et al., arXiv:1205.3005)."}, "notes": ["The bands, and so the gap, were made self-consistent with spin–orbit coupling, with no atom moved.", "The crystal has an inversion, which with time reversal keeps every level twofold, so no band's spins are split.", "Coordinates of k are in the reciprocal axes of the conventional cell."], "caution": "The crystal's structure or ground state is in some doubt; see the notes after the results.", "structure": {"cell": {"a": 6.945, "b": 9.618, "c": 11.558, "alpha": 111.57, "beta": 95.46, "gamma": 104.32}, "sites": [["C", "2i", 0.0411, 0.2462, 0.0526], ["C", "2i", 0.0584, 0.6938, 0.7445], ["C", "2i", 0.0584, 0.8025, 0.8645], ["C", "2i", 0.0469, 0.465, 0.2904], ["C", "2i", 0.1425, 0.4052, 0.0873], ["C", "2i", 0.169, 0.7467, 0.656], ["C", "2i", 0.1461, 0.5154, 0.2082], ["C", "2i", 0.2528, 0.0237, 0.4974], ["C", "2i", 0.2687, 0.1278, 0.6206], ["C", "2i", 0.2565, 0.9596, 0.267], ["C", "2i", 0.2839, 0.0755, 0.4005], ["C", "2i", 0.32, 0.2886, 0.6494], ["C", "2i", 0.3381, 0.2371, 0.4318], ["C", "2i", 0.3572, 0.344, 0.5551], ["C", "2i", 0.4006, 0.6232, 0.9342], ["H", "2i", 0.0404, 0.1627, 0.959], ["H", "2i", 0.0685, 0.7779, 0.5974], ["H", "2i", 0.0463, 0.5503, 0.3832], ["H", "2i", 0.1438, 0.9249, 0.8939], ["H", "2i", 0.1149, 0.8636, 0.2404], ["H", "2i", 0.2206, 0.6542, 0.5921], ["H", "2i", 0.2124, 0.8989, 0.4749], ["H", "2i", 0.2257, 0.6382, 0.235], ["H", "2i", 0.2426, 0.0869, 0.6952], ["H", "2i", 0.2553, 0.0141, 0.1996], ["H", "2i", 0.3008, 0.8494, 0.709], ["H", "2i", 0.2787, 0.3427, 0.8383], ["H", "2i", 0.3617, 0.2783, 0.3569], ["H", "2i", 0.3787, 0.9055, 0.2556], ["H", "2i", 0.3972, 0.4689, 0.5793], ["O", "2i", 0.4137, 0.1396, 0.9072], ["O", "2i", 0.4544, 0.1555, 0.1007], ["N", "2i", 0.2339, 0.4415, 0.9955], ["N", "2i", 0.3294, 0.3876, 0.7743], ["N", "2i", 0.3222, 0.588, 0.0267], ["N", "2i", 0.3983, 0.5393, 0.8147], ["N", "2i", 0.4837, 0.212, 0.0224]], "relaxed_in": "r²SCAN+rVV10", "starting_structure": "a measured one from the Crystallography Open Database"}, "values": {"r²SCAN_gap_without_the_coupling_eV": 1.52, "r²SCAN_gap_with_the_coupling_eV": 1.52, "valence_top_at": "near k = (0.25, 0, −0.33)", "conduction_bottom_at": "near k = (−0.25, 0.17, 0.29)", "valence_spin_splitting_meV": 0, "valence_spin_splitting_coefficient_α_eV_Å": 0, "conduction_spin_splitting_meV": 0, "conduction_spin_splitting_coefficient_α_eV_Å": 0}, "ground_state": {"method": "r²SCAN+rVV10", "program": "dft", "energy_above_hull_meV_per_atom": 344, "magnetic_order": "none"}, "notes_on_the_results": {"notes": ["Without the coupling, neither edge is a threefold level that lies clear of the other bands, so no split-off energy is given.", "The remaining notes are on the crystal's structure and ground state.", "Its volume ends 7% smaller than in the measured structure from which it began. The calculation leaves out thermal and zero-point expansion.", "In our tests on crystals of molecules, so narrow a gap in r²SCAN+rVV10 was typically 25 to 40% narrower than HSE06's, which may itself be too narrow."]}, "run_times": {"this_property": ["r²SCAN single point, 2 runs (74 atoms): 9 s (18 k-points) and 25 s (72 k-points) on 16 vCPUs (AMD EPYC).", "r²SCAN single point with band energies, 4 runs (74 atoms, 18 k-points): from 15 s (bands at 30 k-points) to 27 s (bands at 82 k-points) on 16 vCPUs (AMD EPYC), summing to 80 s.", "r²SCAN+SOC single point with band energies (74 atoms, 18 k-points, with a search for the band edges over many further k-points): 51 s on 16 vCPUs (AMD EPYC).", "Together these used 44 vCPU-minutes."]}}